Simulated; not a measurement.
{"formula": "Li2Mn3TeO8", "space_group": "C2/c", "property": "effective masses", "method": {"name": "r²SCAN+U without spin–orbit coupling or phonons, as the bare bands' conductivity masses, averaged over each edge's carriers at 300 K", "program": "The DFT code and BoltzTraP2 26.3.1"}, "notes": ["A carrier's mass is the harmonic mean over directions.", "The distance to the next band is the least at one k-point, among the states within 0.1 eV of the edge.", "The moments are held in their order, which a real crystal may have lost at 300 K. Another order, even of nearly the same energy, can halve or double a heavy mass.", "Values are capped at 50 mₑ. A heavier mass is only rough, and the interpolation's noise can make it far too light.", "These masses can depend strongly on the U, and with the same U two codes differed by a quarter in one of our tests. Real carriers in such a crystal may hop as small polarons, which are left out.", "Coordinates of k are in the reciprocal axes of the conventional cell.", "The remaining notes are on the crystal's structure and ground state.", "In our tests on oxides, the gap in r²SCAN with a U missed measured ones by 0.5 eV on average, and was about as often too wide as too narrow.", "r²SCAN+U can choose the wrong magnetic order, or give one to a crystal that really has none."], "caution": "Some of these results are doubtful; see the notes after them.", "structure": {"cell": {"a": 10.39, "b": 6.013, "c": 10.803, "beta": 109.83}, "sites": [["Li", "8f", 0.1845, 0.2406, 0.2905], ["Mn", "4a", 0, 0, 0], ["Mn", "4b", 0, 0.5, 0], ["Mn", "4c", 0.25, 0.25, 0], ["Te", "4e", 0, 0.7291, 0.25], ["O", "8f", 0.107, 0.2714, 0.6325], ["O", "8f", 0.1161, 0.0448, 0.8621], ["O", "8f", 0.117, 0.4904, 0.8634], ["O", "8f", 0.123, 0.271, 0.0906]], "relaxed_in": "r²SCAN+U (U = 1.7 eV on Mn)", "starting_structure": "a calculated one from the Materials Project"}, "values": {"electron_mass_mₑ": 5.8, "electron_masses_by_direction_mₑ": {"at 5° from a": 3.1, "along b": 7.4, "at 5° from the normal to the ab plane": 19}, "electron_density_of_states_mass_mₑ": 5.5, "effective_density_of_conduction_states_at_300_K_per_cm3": 3.2e+20, "conduction_bottom_at": "zone-boundary point k = (1, 0, 0)", "distance_to_the_next_conduction_band_of_its_spin_eV": 0.13, "hole_mass_mₑ": 6.6, "hole_masses_by_direction_mₑ": {"along b": 2.7, "at 2° from a": 14, "at 2° from the normal to the ab plane": "over 50"}, "hole_density_of_states_mass_mₑ": 11, "effective_density_of_valence_states_at_300_K_per_cm3": 9.5e+20, "valence_top_at": "zone-boundary point k = (0, 0, 0.5)", "distance_to_the_next_valence_band_of_its_spin_eV": 0.39}, "ground_state": {"method": "r²SCAN+U", "program": "dft", "energy_above_hull_meV_per_atom": 26, "magnetic_order": "antiferromagnetic"}, "notes_on_the_results": {"notes": ["Holes, whose edge lies at the zone-boundary point k = (0, 0, 0.5): 2.67 mₑ along b, 13.7 at 2° from a and 260 at 2° from the normal to the ab plane, with a harmonic mean of 6.64. Their density-of-states mass, with all bands and valleys, is 11.3 mₑ. At the edge's own wavevector, the next band of its spin lies 0.72 eV lower. Among the states within 0.1 eV of the edge, that vertical distance falls to about 0.39 eV.", "HSE06 puts the conduction bottom at Γ, so the electrons' masses may differ from these.", "HSE06 puts the valence top at zone-boundary point k = (1, 0, −0.5), so the holes' masses may differ from these.", "The gap of these bands, 0.85 eV, is well under HSE06's, 2.01, but HSE06 can overstate the gaps of such compounds, so either may be the nearer.", "The remaining notes are on the crystal's structure and ground state.", "Another structure of this formula, one from the Materials Project in space group Cmc2_1, lies 17 meV per atom below the crystal."], "on_the_method": {"known_error": "We have no test on magnets or on bands as narrow as its electrons' and holes', whose masses depend strongly on the functional and the U, and whose real carriers often hop as small polarons."}}, "run_times": {"this_property": ["r²SCAN+U single point with band energies, 5 runs (28 atoms, 108 k-points, spin-polarised): from 46 s (bands at 7 k-points) to 3.3 min (bands at 320 k-points) on 16 vCPUs (Intel Xeon), summing to 9.1 min.", "BoltzTraP2, band interpolation and Boltzmann transport (28 atoms, 8 bands, 372 irreducible k-points): 10 s on 4 vCPUs (AMD EPYC).", "Together these used 2.4 vCPU-hours."]}}